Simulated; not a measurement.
{"case": "S in place of Si at the interface of C49-TiSi₂(131) on Si(111)", "method": "The results below are calculated by density functional theory, and not measured. Each follows the name of its functional. The learned potential PET-MAD relaxed 312 starting structures. From its lowest, undistorted sites, forms found in other regions and displacements of the best, r²SCAN in our DFT code (PAW, 500 eV, Gaussian smearing of 0.1 eV) relaxed 28 to 0.02 eV/Å on a shifted 3×2 k-mesh, and gave the listed sites' values on 6×4. The slab has a dipole correction. Its two ends are held, at the distance that PET-MAD's relaxation or else the clean cell gave, unless r²SCAN's stress across it was over 0.3 GPa and so reset that. HSE06, also in our DFT code, ran on the whole cell at r²SCAN's structures. Its value is its difference from r²SCAN on 4×3, added to r²SCAN's. Taking that on 3×2 instead moves the energies and shifts that are given by up to 0.01 eV. For 4 of HSE06's sites our DFT code warned that a state with a gap or unpaired electrons might lie lower, which wasn't pursued. Band edges are the bulk crystal's in the same functional, placed in the cell by the potential at its atoms. For the lower density, only each region's lowest site, and any undistorted rival of a distorted one, were relaxed again by r²SCAN in a wider cell, with spin where they had it and values on 3×3. The meshes leave a change of under about 0.03 eV between the densities unresolved. A site has spin only where a moment is given. Nothing has spin–orbit coupling.", "check_against_measurements": "This method failed its check against measurements: r²SCAN missed 14 segregation and partition energies at silicides and germanides by 0.46 eV (root mean square), against 0.28 eV for guessing zero, though nearly all of those rest on one study each and about half weren't at equilibrium. Its shifts at the lowest site missed 22 measured changes in the effective barrier, mostly at unknown densities of dopant, by 0.26 eV, against 0.29 eV for guessing no change, and had the right sign for only 11 of the 15 that were 0.1 eV or more. No measurement tested the segregation energy from the semiconductor's interior, which site is lowest, the barriers themselves, or any value in HSE06 or at the lower density.", "numerical_checks": "In 24 cases at contacts, r²SCAN single points in VASP came within 0.08 eV of our DFT code's for one segregation energy each and any shift, and a finer k-mesh moved those by up to 0.04 eV. A longer search found no lower site for that energy but for a form of Se in Si that only a dense sheet can take. A slab thinner by a fifth moved four dopants' energies at one contact by up to 0.07 eV from the semiconductor's interior and 0.13 eV from the metal's.", "limits": "This is one ordered interface at 0 K, with one dopant atom in each cell. It has no steps, dislocations, vacancies, clusters or second phases, which can dominate a real sample, and nothing tests whether so much of the dopant would dissolve.", "interface": "Calculated figures here are r²SCAN's, unless another method is named. C49-TiSi₂ (space group Cmcm, with a = 3.53, b = 13.52 and c = 3.57 Å before straining) is laid with its (131) face on Si(111), and its [1 −1 2] direction along the semiconductor's [1 0 −1]. The semiconductor has r²SCAN's own lattice, and the contact is strained to fit it, by −1.8% along that direction and +1.1% across it, with a shear strain of 1.5%. This orientation was picked because it fits a small cell, and needn't be the one in which a real film grows. The Si ends in a plane of 6 Si. The next plane has 8 Si and 4 Ti, and the one over it 8 Si and 4 Ti. The bonds from the semiconductor to the contact, up to 1.2 times the sum of the covalent radii, are 4 Si–Ti of 2.55 to 3.00 Å and 4 Si–Si of 2.40 to 2.53 Å. The slab has 29 Å of the semiconductor under 16 Å of the contact. The contact's far face is held on the strained crystal's sites, and is bare. Hydrogen closes every bond of the semiconductor's far face. The learned potential PET-MAD searched over where each crystal ends and how the two lie, with single atoms of Ti and Si added or removed, and r²SCAN relaxed 10 of its lowest structures. The lowest of those was taken. Short anneals with that potential then found no lower arrangement of the same atoms. The search may have missed a lower structure, and kept only abrupt ones, so any mixing or further reaction of the two crystals is left out. The structure wasn't compared with a measured one.", "definitions": "The segregation energy is that of the cell with S on the lowest site found at the interface, less that with it on the lowest found in one side's interior, both in place of Si. It is negative where the dopant prefers the interface, which reaches from about 4.7 Å under the boundary to 4.5 Å over it. The boundary is the height at which Si, below, meets C49-TiSi₂. The energies in sites count from that lowest site at the interface. Every cell is neutral and has one dopant, so in an interior too the dopants form a sheet. Its carriers can pass to the other side, 1 to 2 nm away, so that reference isn't a bulk crystal's at a set Fermi level. The shift is the doped cell's barrier for electrons less the clean cell's, from the electrostatic potential at the deep atoms of each side, so that it includes any band bending in the first 1 to 2 nm. The barrier for holes changes by as much the other way. A barrier lies between the Fermi level and a band edge of bulk Si, and is negative where the Fermi level is in that band. S was also tried in place of Ti or as an interstitial, with DFT only where the potential put that near the lowest. Sites that replace different atoms are compared at the chemical potentials that the crystals Si and TiSi₂ set.", "warnings": ["Some of these results are doubtful; see the notes after them."], "dopant_density_in_1e14_per_cm2": 1.3, "segregation_energy_eV": {"from the interior of Si": {"r2SCAN": -2.09, "HSE06": -2.02}, "from the interior of C49-TiSi₂": {"r2SCAN": -1.81, "HSE06": -1.81}}, "electron_barrier_shift_eV": {"r2SCAN": 0.03, "HSE06": 0.07}, "lowest_site_at_the_interface": {"relaxed_in": "r2SCAN", "place": "the first atomic layer of C49-TiSi₂", "sort": "in place of Si", "height_over_the_boundary_A": 1.2, "neighbours": "1 Si at 2.36 Å and 4 Ti at 2.43 to 2.56 Å", "replaces_atom": 130, "moved_off_that_site_A": 0.5}, "partition_energy_eV": {"inside C49-TiSi₂ less inside Si": {"r2SCAN": null, "HSE06": null}}, "barriers_eV": {"r2SCAN": {"clean": {"for electrons": 0.68, "for holes": 0.1}, "doped": {"for electrons": 0.71, "for holes": 0.07}}, "HSE06": {"clean": {"for electrons": 0.89, "for holes": 0.26}, "doped": {"for electrons": 0.96, "for holes": 0.19}}}, "at_a_lower_density_in_r2SCAN": {"dopant_density_in_1e14_per_cm2": 0.65, "segregation_energy_eV": {"from the interior of Si": -2.31, "from the interior of C49-TiSi₂": -1.69}, "electron_barrier_shift_eV": 0.02, "neighbours_at_the_interface": "1 Si at 2.37 Å and 4 Ti at 2.43 to 2.56 Å"}, "sites": [{"relaxed_in": "r2SCAN", "place": "the interior of Si", "sort": "in place of Si", "height_over_the_boundary_A": -13.7, "neighbours": "2 Si at 2.19 to 2.20 Å", "replaces_atom": 89, "an_atom_beside_it_bonds_to_one_beside_its_copy_in_the_next_cell": true, "largest_move_of_another_atom_A": 0.8, "counts_as_the_interface": false, "energy_eV": {"r2SCAN": 2.09, "HSE06": 2.02}}, {"relaxed_in": "r2SCAN", "place": "the sixth atomic layer of Si", "sort": "in place of Si", "height_over_the_boundary_A": -8.4, "neighbours": "4 Si at 2.33 to 2.63 Å", "replaces_atom": 74, "counts_as_the_interface": false, "energy_eV": {"r2SCAN": 2.23}, "raises_the_upper_ends_levels_against_the_lowers_by_eV": {"r2SCAN": 0.7}}, {"relaxed_in": "r2SCAN", "place": "the third atomic layer of Si", "sort": "in place of Si", "height_over_the_boundary_A": -4.5, "neighbours": "3 Si at 2.32 to 2.36 Å", "replaces_atom": 120, "largest_move_of_another_atom_A": 1.1, "counts_as_the_interface": true, "energy_eV": {"r2SCAN": 1.03, "HSE06": 0.97}, "electron_barrier_shift_eV": {"r2SCAN": -0.61, "HSE06": -0.8}}, {"relaxed_in": "r2SCAN", "place": "the first atomic layer of Si", "sort": "in place of Si", "height_over_the_boundary_A": -1.4, "neighbours": "3 Si at 2.35 to 2.39 Å and 1 Ti at 2.57 Å", "replaces_atom": 122, "counts_as_the_interface": true, "energy_eV": {"r2SCAN": 0.3}, "electron_barrier_shift_eV": {"r2SCAN": -0.36}}, {"relaxed_in": "r2SCAN", "place": "the first atomic layer of C49-TiSi₂", "sort": "in place of Si", "height_over_the_boundary_A": 1.2, "neighbours": "1 Si at 2.37 Å and 4 Ti at 2.44 to 2.63 Å", "replaces_atom": 148, "counts_as_the_interface": true, "energy_eV": {"r2SCAN": 0.2}, "electron_barrier_shift_eV": {"r2SCAN": -0.01}}, {"relaxed_in": "r2SCAN", "place": "the first atomic layer of C49-TiSi₂", "sort": "in place of Si", "height_over_the_boundary_A": 1.2, "neighbours": "1 Si at 2.36 Å and 4 Ti at 2.43 to 2.56 Å", "replaces_atom": 130, "moved_off_that_site_A": 0.5, "counts_as_the_interface": true, "energy_eV": {"r2SCAN": 0.0, "HSE06": 0.0}, "electron_barrier_shift_eV": {"r2SCAN": 0.03, "HSE06": 0.07}}, {"relaxed_in": "r2SCAN", "place": "the first atomic layer of C49-TiSi₂", "sort": "in place of Si", "height_over_the_boundary_A": 1.3, "neighbours": "3 Ti at 2.44 to 2.58 Å and 2 Si at 2.51 to 2.57 Å", "replaces_atom": 132, "counts_as_the_interface": true, "energy_eV": {"r2SCAN": 0.24}, "electron_barrier_shift_eV": {"r2SCAN": 0.02}}, {"relaxed_in": "r2SCAN", "place": "the first atomic layer of C49-TiSi₂", "sort": "in place of Si", "height_over_the_boundary_A": 1.4, "neighbours": "3 Ti at 2.47 to 2.57 Å and 2 Si at 2.50 to 2.55 Å", "replaces_atom": 131, "counts_as_the_interface": true, "energy_eV": {"r2SCAN": 0.3}, "electron_barrier_shift_eV": {"r2SCAN": -0.01}}, {"relaxed_in": "r2SCAN", "place": "the interior of C49-TiSi₂", "sort": "in place of Si", "height_over_the_boundary_A": 7.6, "neighbours": "2 Si at 2.47 to 2.53 Å and 6 Ti at 2.53 to 2.63 Å", "replaces_atom": 196, "counts_as_the_interface": false, "energy_eV": {"r2SCAN": 1.84}}, {"relaxed_in": "r2SCAN", "place": "the interior of C49-TiSi₂", "sort": "in place of Si", "height_over_the_boundary_A": 7.8, "neighbours": "4 Ti at 2.54 to 2.62 Å and 2 Si at 2.60 to 2.61 Å", "replaces_atom": 198, "counts_as_the_interface": false, "energy_eV": {"r2SCAN": 1.81, "HSE06": 1.81}}], "change_in_an_electrons_potential_energy": {"about": "In r²SCAN, with the dopant on that lowest site: the median over the other atoms in slices of 4 Å, against the deep atoms of Si.", "height_over_the_boundary_A": [-30, -26, -21, -17, -14, -10, -6, -2, 2, 7, 10, 13, 17], "eV": [0.0, 0.0, 0.0, 0.0, 0.0, 0.01, 0.02, 0.03, -0.04, -0.03, -0.03, -0.03, -0.03]}, "why_null": ["For r²SCAN's partition energy and HSE06's partition energy: a site's form may exist only in a dense sheet, and no wider cell bore it out."], "structures": {"about": "Cartesian positions in Å, both relaxed in r²SCAN. The doped one has the lowest site at the interface, and began from PET-MAD's relaxed structure. Atoms count from 1.", "cell": [[-7.6993, 0.0, 0.0], [1.9248, -10.0016, 0.0], [0.0, 0.0, 61.5552]], "boundary_z": 38.29, "held_atoms": [1, 2, 8, 9, 15, 16, 22, 23, 29, 30, 36, 37, 43, 44, 45, 46, 47, 48, 187, 188, 189, 190, 191, 192, 217, 218, 219, 220, 221, 222], "clean": ["Si -0.001 -6.665 7.995", "Si -5.775 -5.553 8.755", "Si -5.774 -5.554 11.109", "Si -3.849 -4.443 11.895", "Si -3.848 -4.443 14.252", "Si -1.923 -3.332 15.037", "Si -1.922 -3.332 17.394", "Si -1.926 -3.331 7.995", "Si -0.001 -2.219 8.755", "Si 0.000 -2.220 11.109", "Si -5.774 -1.109 11.895", "Si -5.773 -1.109 14.251", "Si -1.923 -10.000 15.037", "Si -1.922 -10.000 17.394", "Si -3.851 -6.665 7.995", "Si -1.926 -5.553 8.755", "Si -1.924 -5.554 11.109", "Si 0.000 -4.443 11.895", "Si 0.002 -4.443 14.251", "Si -5.773 -3.332 15.037", "Si -5.772 -3.332 17.393", "Si -5.775 -3.331 7.995", "Si -3.851 -2.219 8.755", "Si -3.849 -2.220 11.109", "Si -1.924 -1.109 11.896", "Si -1.923 -1.109 14.252", "Si 1.927 -10.000 15.038", "Si 1.928 -10.000 17.395", "Si 1.924 -9.998 7.995", "Si -3.851 -8.887 8.755", "Si -3.849 -8.888 11.109", "Si -1.924 -7.777 11.895", "Si -1.923 -7.777 14.251", "Si 0.002 -6.666 15.036", "Si 0.003 -6.666 17.393", "Si -1.926 -9.999 7.995", "Si -0.001 -8.887 8.755", "Si 0.000 -8.888 11.109", "Si -5.774 -7.777 11.895", "Si -5.773 -7.777 14.251", "Si -3.848 -6.666 15.037", "Si -3.846 -6.667 17.394", "H -0.001 -6.665 6.500", "H -1.926 -3.330 6.500", "H -3.851 -6.664 6.500", "H -5.775 -3.331 6.500", "H 1.924 -9.999 6.500", "H -1.926 -9.999 6.500", "Si 0.003 -2.222 18.180", "Si 0.004 -2.222 20.537", "Si -5.770 -1.111 21.324", "Si -5.769 -1.111 23.682", "Si -1.919 -10.001 24.466", "Si -1.918 -10.001 26.824", "Si 0.006 -8.893 27.618", "Si 0.006 -8.895 29.979", "Si -5.766 -7.783 30.764", "Si 0.003 -8.889 18.179", "Si 0.004 -8.889 20.536", "Si -5.770 -7.778 21.322", "Si -5.769 -7.778 23.679", "Si -3.845 -6.667 24.466", "Si -3.845 -6.666 26.824", "Si -1.918 -5.554 27.604", "Si -1.917 -5.554 29.959", "Si 0.003 -4.439 30.752", "Si -3.847 -2.221 18.179", "Si -3.846 -2.222 20.535", "Si -1.921 -1.110 21.320", "Si -1.921 -1.111 23.676", "Si 1.928 -10.001 24.462", "Si 0.002 0.000 26.818", "Si -3.848 -8.892 27.601", "Si -3.850 -8.894 29.955", "Si -1.931 -7.778 30.735", "Si -3.846 -8.889 18.181", "Si -3.845 -8.889 20.538", "Si -1.920 -7.778 21.325", "Si -1.919 -7.777 23.683", "Si 0.008 -6.668 24.471", "Si 0.010 -6.669 26.831", "Si -5.766 -5.555 27.622", "Si -5.763 -5.555 29.986", "Si -3.830 -4.438 30.761", "Si -5.772 -5.556 18.177", "Si -5.770 -5.556 20.534", "Si -3.846 -4.445 21.318", "Si -3.845 -4.446 23.674", "Si -1.920 -3.335 24.456", "Si -1.918 -3.336 26.809", "Si 0.006 -2.226 27.592", "Si 0.007 -2.228 29.944", "Si -5.767 -1.122 30.720", "Si -1.921 -5.556 18.179", "Si -1.920 -5.556 20.536", "Si 0.005 -4.446 21.322", "Si 0.007 -4.447 23.679", "Si -5.767 -3.336 24.465", "Si -5.764 -3.336 26.822", "Si -3.837 -2.224 27.603", "Si -3.831 -2.224 29.959", "Si -1.905 -1.123 30.758", "Si -5.770 -7.788 33.127", "Si -3.854 -6.652 33.906", "Si -3.903 -6.689 36.279", "Si -1.950 -5.575 37.093", "Si 0.007 -4.444 33.115", "Si -5.755 -3.335 33.877", "Si -5.786 -3.346 36.238", "Si -3.890 -2.171 37.053", "Si -1.944 -7.780 33.085", "Si -0.020 -6.675 33.853", "Si -0.060 -6.722 36.193", "Si -5.875 -5.585 37.029", "Si -3.820 -4.435 33.125", "Si -1.897 -3.330 33.957", "Si -1.914 -3.309 36.369", "Si 0.056 -2.227 37.164", "Si -5.761 -1.123 33.068", "Si -3.840 -0.012 33.831", "Si -1.936 -9.962 36.165", "Si 0.005 -8.922 37.032", "Si -1.889 -1.117 33.121", "Si -7.656 -0.017 33.910", "Si -5.737 -10.000 36.276", "Si -3.818 -8.893 37.139", "Ti -4.142 -3.458 39.735", "Ti -1.058 -4.261 39.444", "Si -1.122 -6.907 39.541", "Si -4.159 -0.917 39.177", "Si -7.187 -0.156 39.555", "Si -5.681 -7.701 39.475", "Ti -3.443 -0.877 41.830", "Ti -0.305 -1.618 41.628", "Si -0.267 -4.184 41.858", "Si -1.468 -8.237 41.564", "Si -4.550 -7.464 41.687", "Si -5.000 -4.961 41.648", "Ti -0.816 -8.171 44.042", "Ti -5.354 -8.921 43.821", "Si -7.282 -1.511 44.077", "Si -0.793 -5.581 43.731", "Si -3.837 -4.792 43.884", "Si -4.284 -2.286 43.886", "Ti -3.200 -8.528 39.697", "Ti -0.054 -9.269 39.560", "Si -1.963 -1.842 39.566", "Si -3.261 -5.883 39.238", "Si -6.224 -5.092 39.356", "Si -6.692 -2.617 39.425", "Ti -2.472 -5.838 41.818", "Ti 0.650 -6.588 41.524", "Si 0.732 -9.174 41.886", "Si -2.423 -3.238 41.534", "Si -5.503 -2.484 41.699", "Si -4.032 -9.973 41.696", "Ti -1.771 -3.172 44.031", "Ti -6.324 -3.931 43.807", "Si -6.328 -6.514 44.047", "Si -1.753 -0.569 43.748", "Si -2.860 -9.793 43.906", "Si -3.324 -7.278 43.886", "Ti -0.106 -5.492 46.222", "Ti -4.654 -6.237 45.981", "Si -4.651 -8.826 46.272", "Si -0.095 -2.902 45.944", "Si -3.111 -2.116 46.107", "Si -1.643 -9.608 46.103", "Ti -7.094 -2.808 48.412", "Ti -3.942 -3.558 48.177", "Si -3.953 -6.146 48.459", "Si -7.087 -0.218 48.140", "Si -0.476 -9.437 48.313", "Si -0.933 -6.926 48.299", "Ti -6.388 -0.124 50.606", "Ti -3.233 -0.875 50.372", "Si -3.256 -3.481 50.661", "Si -4.458 -7.541 50.327", "Si 0.238 -6.755 50.512", "Si -0.220 -4.249 50.505", "Ti -3.743 -7.435 52.744", "Ti -0.620 -8.188 52.558", "Si -2.566 -0.768 52.875", "Si -3.807 -4.862 52.582", "Si -6.751 -4.078 52.733", "Si -7.208 -1.564 52.727", "Ti -3.010 -4.772 55.021", "Ti 0.145 -5.531 54.774", "Si 0.137 -8.117 55.055", "Si -3.002 -2.185 54.740", "Si -6.012 -1.404 54.901", "Si -4.552 -8.899 54.894", "Ti -1.063 -0.485 46.234", "Ti -5.611 -1.239 45.992", "Si -5.621 -3.829 46.265", "Si 0.877 -7.897 45.940", "Si -2.152 -7.116 46.106", "Si -2.609 -4.609 46.092", "Ti -6.131 -7.806 48.413", "Ti -2.978 -8.558 48.180", "Si -4.915 -1.146 48.461", "Si -6.128 -5.220 48.137", "Si -1.442 -4.439 48.309", "Si -1.895 -1.930 48.301", "Ti -5.425 -5.124 50.606", "Ti -2.271 -5.876 50.370", "Si -2.294 -8.483 50.660", "Si -5.421 -2.540 50.328", "Si -0.726 -1.754 50.511", "Si 0.745 -9.249 50.508", "Ti -4.705 -2.434 52.746", "Ti -1.583 -3.188 52.560", "Si -1.603 -5.770 52.873", "Si -2.844 -9.862 52.582", "Si -5.788 -9.079 52.732", "Si -6.245 -6.565 52.726", "Ti -2.047 -9.773 55.021", "Ti -0.817 -0.530 54.774", "Si -0.825 -3.116 55.055", "Si -2.040 -7.186 54.740", "Si -5.050 -6.405 54.901", "Si -5.515 -3.898 54.894"], "doped": ["Si -0.001 -6.665 7.982", "Si -5.775 -5.553 8.742", "Si -5.788 -5.589 11.096", "Si -3.864 -4.482 11.883", "Si -3.874 -4.511 14.239", "Si -1.950 -3.404 15.025", "Si -1.960 -3.434 17.382", "Si -1.926 -3.331 7.982", "Si -0.001 -2.219 8.742", "Si -0.013 -2.255 11.096", "Si -5.789 -1.148 11.882", "Si -5.799 -1.177 14.238", "Si -1.951 -10.072 15.023", "Si -1.960 -10.102 17.380", "Si -3.851 -6.665 7.982", "Si -1.926 -5.553 8.742", "Si -1.938 -5.589 11.096", "Si -0.015 -4.482 11.882", "Si -0.024 -4.511 14.238", "Si -5.800 -3.404 15.024", "Si -5.810 -3.434 17.381", "Si -5.775 -3.331 7.982", "Si -3.851 -2.219 8.742", "Si -3.863 -2.255 11.096", "Si -1.939 -1.148 11.882", "Si -1.949 -1.177 14.238", "Si 1.899 -10.072 15.024", "Si 1.890 -10.102 17.381", "Si 1.924 -9.998 7.982", "Si -3.851 -8.887 8.741", "Si -3.863 -8.923 11.095", "Si -1.940 -7.816 11.882", "Si -1.949 -7.845 14.238", "Si -0.026 -6.738 15.024", "Si -0.035 -6.768 17.380", "Si -1.926 -9.999 7.982", "Si -0.001 -8.887 8.742", "Si -0.013 -8.923 11.096", "Si -5.789 -7.816 11.882", "Si -5.799 -7.845 14.238", "Si -3.875 -6.738 15.024", "Si -3.885 -6.768 17.381", "H -0.001 -6.665 6.487", "H -1.926 -3.330 6.487", "H -3.851 -6.664 6.487", "H -5.775 -3.331 6.487", "H 1.924 -9.999 6.487", "H -1.926 -9.999 6.487", "Si -0.037 -2.327 18.168", "Si -0.046 -2.357 20.526", "Si -5.822 -1.249 21.313", "Si -5.831 -1.279 23.671", "Si -1.982 -10.173 24.458", "Si -1.990 -10.203 26.817", "Si -0.068 -9.095 27.610", "Si -0.078 -9.124 29.974", "Si -5.849 -8.016 30.761", "Si -0.037 -8.995 18.165", "Si -0.046 -9.025 20.521", "Si -5.823 -7.918 21.306", "Si -5.833 -7.949 23.661", "Si -3.909 -6.842 24.443", "Si -3.918 -6.874 26.796", "Si -1.997 -5.771 27.584", "Si -2.008 -5.808 29.937", "Si -0.085 -4.694 30.694", "Si -3.887 -2.327 18.167", "Si -3.896 -2.356 20.524", "Si -1.973 -1.250 21.310", "Si -1.982 -1.280 23.667", "Si 1.864 -10.173 24.453", "Si -0.071 -0.200 26.810", "Si -3.921 -9.095 27.594", "Si -3.932 -9.126 29.950", "Si -2.015 -8.025 30.755", "Si -3.886 -8.995 18.167", "Si -3.895 -9.025 20.524", "Si -1.971 -7.918 21.309", "Si -1.980 -7.948 23.665", "Si -0.057 -6.842 24.453", "Si -0.065 -6.873 26.811", "Si -5.838 -5.766 27.593", "Si -5.843 -5.797 29.951", "Si -3.917 -4.689 30.738", "Si -5.811 -5.661 18.165", "Si -5.821 -5.691 20.522", "Si -3.898 -4.584 21.307", "Si -3.907 -4.613 23.664", "Si -1.983 -3.509 24.448", "Si -1.991 -3.541 26.803", "Si -0.071 -2.428 27.588", "Si -0.080 -2.458 29.942", "Si -5.848 -1.356 30.711", "Si -1.961 -5.661 18.167", "Si -1.970 -5.691 20.524", "Si -0.047 -4.584 21.310", "Si -0.055 -4.615 23.667", "Si -5.832 -3.507 24.455", "Si -5.839 -3.536 26.813", "Si -3.912 -2.432 27.594", "Si -3.916 -2.462 29.950", "Si -1.999 -1.352 30.753", "Si -5.861 -8.046 33.131", "Si -3.940 -6.928 33.927", "Si -3.998 -6.978 36.318", "Si -2.031 -5.830 37.073", "Si -0.092 -4.734 33.036", "Si -5.880 -3.621 33.801", "Si -5.894 -3.676 36.131", "Si -4.010 -2.647 37.055", "Si -2.031 -8.066 33.121", "Si -0.112 -6.934 33.871", "Si -0.149 -7.025 36.227", "Si -5.975 -5.868 37.054", "Si -3.920 -4.714 33.101", "Si -1.975 -3.613 33.868", "Si -2.027 -3.624 36.238", "Si -0.062 -2.539 37.072", "Si -5.849 -1.387 33.056", "Si -3.949 -0.298 33.907", "Si -2.034 -10.386 36.265", "Si -0.097 -9.239 37.012", "Si -1.999 -1.374 33.118", "Si -7.750 -0.286 33.883", "Si -5.850 -10.294 36.245", "Si -3.929 -9.221 37.154", "Ti -4.127 -3.271 39.683", "Ti -1.046 -4.213 39.415", "Si -1.104 -6.865 39.529", "S -3.853 -0.756 39.489", "Si -7.148 -0.061 39.463", "Si -5.638 -7.595 39.462", "Ti -3.437 -0.765 41.889", "Ti -0.307 -1.543 41.636", "Si -0.246 -4.117 41.833", "Si -1.441 -8.137 41.598", "Si -4.519 -7.392 41.684", "Si -4.977 -4.867 41.621", "Ti -0.798 -8.102 44.059", "Ti -5.336 -8.855 43.823", "Si -7.271 -1.446 44.082", "Si -0.776 -5.507 43.722", "Si -3.825 -4.722 43.872", "Si -4.281 -2.231 43.899", "Ti -3.139 -8.513 39.721", "Ti -0.027 -9.244 39.584", "Si -1.735 -1.785 39.435", "Si -3.278 -5.812 39.243", "Si -6.184 -5.028 39.342", "Si -6.669 -2.547 39.357", "Ti -2.458 -5.758 41.800", "Ti 0.687 -6.517 41.514", "Si 0.735 -9.106 41.908", "Si -2.388 -3.137 41.493", "Si -5.519 -2.403 41.702", "Si -4.051 -9.909 41.703", "Ti -1.762 -3.105 44.025", "Ti -6.313 -3.866 43.798", "Si -6.312 -6.447 44.045", "Si -1.734 -0.499 43.767", "Si -2.856 -9.724 43.924", "Si -3.305 -7.209 43.880", "Ti -0.099 -5.438 46.220", "Ti -4.643 -6.181 45.976", "Si -4.643 -8.771 46.278", "Si -0.088 -2.847 45.944", "Si -3.105 -2.060 46.109", "Si -1.635 -9.555 46.110", "Ti -7.089 -2.767 48.416", "Ti -3.936 -3.516 48.176", "Si -3.950 -6.105 48.460", "Si -7.078 -0.173 48.144", "Si -0.472 -9.395 48.318", "Si -0.927 -6.883 48.299", "Ti -6.384 -0.096 50.610", "Ti -3.228 -0.844 50.375", "Si -3.253 -3.454 50.661", "Si -4.451 -7.509 50.327", "Si 0.240 -6.726 50.514", "Si -0.216 -4.220 50.506", "Ti -3.742 -7.419 52.746", "Ti -0.616 -8.172 52.558", "Si -2.564 -0.755 52.878", "Si -3.803 -4.844 52.580", "Si -6.751 -4.063 52.734", "Si -7.205 -1.548 52.727", "Ti -3.010 -4.772 55.021", "Ti 0.145 -5.531 54.774", "Si 0.137 -8.117 55.055", "Si -3.002 -2.185 54.740", "Si -6.012 -1.404 54.901", "Si -4.552 -8.899 54.894", "Ti -1.054 -0.429 46.241", "Ti -5.604 -1.186 46.001", "Si -5.616 -3.776 46.266", "Si 0.890 -7.834 45.943", "Si -2.143 -7.058 46.108", "Si -2.600 -4.553 46.086", "Ti -6.126 -7.764 48.416", "Ti -2.971 -8.512 48.183", "Si -4.908 -1.106 48.467", "Si -6.121 -5.175 48.135", "Si -1.437 -4.396 48.309", "Si -1.890 -1.888 48.304", "Ti -5.423 -5.097 50.606", "Ti -2.267 -5.845 50.371", "Si -2.290 -8.455 50.664", "Si -5.415 -2.509 50.328", "Si -0.722 -1.726 50.513", "Si 0.750 -9.220 50.509", "Ti -4.705 -2.418 52.746", "Ti -1.580 -3.171 52.558", "Si -1.603 -5.757 52.876", "Si -2.839 -9.844 52.582", "Si -5.786 -9.063 52.735", "Si -6.241 -6.549 52.725", "Ti -2.047 -9.773 55.021", "Ti -0.817 -0.530 54.774", "Si -0.825 -3.116 55.055", "Si -2.040 -7.186 54.740", "Si -5.050 -6.405 54.901", "Si -5.515 -3.898 54.894"]}, "notes_on_the_results": {"warnings": ["On one or more of the main sites, an atom beside S bonds to one beside its copy in the next cell. A lone dopant may not be able to take that form, so any values at the lower density are the better guide.", "In r²SCAN the segregation energy from Si changes by −0.22 eV at the lower density, so the main value isn't a lone dopant's."]}, "run_times": ["r²SCAN relaxation in our DFT code, 32 runs (222 to 223 atoms): 274 to 744 s each on 16 vCPUs (AMD EPYC, Intel Xeon).", "search of the dopant's sites with the learned potential PET-MAD (222 atoms): 1,742 s on 16 vCPUs (AMD EPYC).", "r²SCAN single point in our DFT code, 25 runs (2 to 222 atoms): 3 to 884 s each on 16 vCPUs (AMD EPYC, Intel Xeon).", "HSE06 single point in our DFT code, 5 runs (222 atoms): 383 to 781 s each on 60 vCPUs (AMD EPYC, Intel Xeon).", "HSE06 single point in our DFT code, 5 runs (222 atoms): 317 to 432 s each on 32 vCPUs (AMD EPYC, Intel Xeon).", "r²SCAN relaxation in our DFT code, 5 runs (444 atoms): 441 to 811 s each on 32 vCPUs (AMD EPYC).", "r²SCAN single point in our DFT code, 5 runs (444 atoms): 325 to 748 s each on 32 vCPUs (AMD EPYC).", "r²SCAN band edges of a bulk crystal in our DFT code, 2 runs (2 atoms): 5 s each on 16 vCPUs (AMD EPYC).", "HSE06 band edges of a bulk crystal in our DFT code (2 atoms): 7 s on 16 vCPUs (AMD EPYC)."]}